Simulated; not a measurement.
{"formula": "TiNbCo2", "space_group": "P4/mmm", "property": "Bader charges", "method": {"name": "r²SCAN, with Bader's analysis of the density", "program": "our DFT code", "known_error": "In our tests on over 100 crystals, our DFT code's and VASP's mean charges of an element differed by 0.01 e in the median, and by about 0.3 e at most, in perchlorates, where our DFT code's match a calculation with all the electrons."}, "notes": ["A Bader charge is not an oxidation state: in a salt it's usually smaller, and in an alloy it also counts how the atoms share the space.", "Our own script averages the atoms' charges, and gives any maximum of the density on a bond between two like atoms of a non-metal or metalloid to those atoms.", "Electrons between the atoms, as in an electride, count as an atom's unless the density has a maximum there.", "The remaining notes are on the crystal's structure and ground state.", "r²SCAN puts the magnetic metals Cr, Fe and Co too low in energy beside many of their compounds, so one that has been made can seem unstable, most of all where that element is among its competing phases.", "r²SCAN can give a metal moments that are too large, or that the real one lacks, and can choose the wrong order."], "values": {"mean_charges_e": {"Ti": 1.32, "Nb": 0.79, "Co": -1.05}, "mean_basin_volumes_Å3": {"Ti": 9.9, "Nb": 14.8, "Co": 15.6}}, "structure": {"cell": {"a": 3.032, "c": 6.087}, "sites": [["Ti", "1a", 0, 0, 0], ["Nb", "1b", 0, 0, 0.5], ["Co", "2h", 0.5, 0.5, 0.2388]], "relaxed_in": "r²SCAN", "starting_structure": "a calculated one from the Alexandria database"}, "ground_state": {"method": "r²SCAN", "program": "our DFT code", "energy_above_hull_meV_per_atom": 8, "magnetic_order": "ferromagnetic"}, "run_times": {"this_property": ["Our DFT code, r²SCAN single point with Bader charges (4 atoms, 3,872 k-points, spin-polarised): 67 s on 4 vCPUs (AMD EPYC)."]}}